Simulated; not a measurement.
{"formula": "Ag5InF8", "space_group": "C2/m", "property": "surface energy and band edges", "of": {"face": "(1 1 0)", "termination": "half a plane of Ag, with Ag at 0.56 Å and F at 1.15 Å beneath it as cut"}, "method": {"name": "r²SCAN on a slab, with HSE06 for the band edges that are marked so", "program": "dft", "known_error": "In our tests on ten faces, ionisation energies were on average 0.4 eV off in HSE06 and 0.8 in r²SCAN, and up to 1.1 and 1.7 too low (MgO), and seven faces' affinities 0.3 and 0.4 eV off on average, and up to 0.9 and 1.2; the surface energy is untested."}, "notes": ["The band edges are the crystal's own, and leave out the face's states in the gap.", "The cut leaves half of one plane on each side, and a face that ends in a whole plane can have very different values.", "The cut breaks 17.6 Ag–F (2.32 to 2.59 Å) bonds per nm², for the two new faces together.", "The slab is bare and stoichiometric. A learned potential (PET-OMat) chose its cut and starting positions, from which r²SCAN relaxed it, with its middle held. A reconstruction may have been missed.", "The remaining notes are on the crystal's structure and ground state.", "r²SCAN puts Cu's and Ag's filled d levels too high, so such a compound's gap is typically 1 to 2 eV too narrow, and can close."], "caution": "Some of these results are doubtful; see the notes after them.", "structure": {"cell": {"a": 9.664, "b": 7.501, "c": 7.235, "beta": 123.35}, "sites": [["Ag", "2a", 0, 0, 0], ["Ag", "4e", 0.25, 0.25, 0], ["Ag", "4i", 0.3977, 0, 0.5967], ["In", "2c", 0, 0, 0.5], ["F", "4i", 0.2465, 0, 0.7699], ["F", "4i", 0.2899, 0, 0.2132], ["F", "8j", 0.0499, 0.1884, 0.332]], "relaxed_in": "r²SCAN", "starting_structure": "a calculated one from the Alexandria database", "slab": {"atoms": 84, "thickness_A": 16.5, "surface_cell": {"a": 6.12, "b": 13.03, "gamma": 90.7}}}, "values": {"surface_energy_J_per_m2": 0.33, "ionisation_energy_eV": 6.67, "electron_affinity_eV": 5.77, "ionisation_energy_hse06_eV": 7.75, "electron_affinity_hse06_eV": 5.41, "gap_at_face_eV": 0.72, "filled_surface_states_above_valence_top_eV": 0.18, "tensile_surface_stress_averaged_over_directions_N_per_m": -0.1, "outer_atoms_move_out_from_slab_middle_A": {"Ag": -0.48}}, "ground_state": {"method": "r²SCAN", "program": "dft", "energy_above_hull_meV_per_atom": 42, "magnetic_order": "none"}, "notes_on_the_results": {"notes": ["Relaxing moves F atoms by up to 1.7 Å, so the values are of a face that has rearranged, and may no longer end as it was cut.", "The remaining notes are on the crystal's structure and ground state.", "Another structure of this formula, one built by analogy with a form of ErAg₅F₈, in space group I-4, lies 28 meV per atom below the crystal."]}, "run_times": {"this_property": ["The learned potential PET-OMat, first guess at the structure, which DFT may not use (14 atoms): 12 s on 4 vCPUs (Intel Xeon).", "The learned potential PET-OMat, screening and relaxations of candidate slabs, 3 runs (at most 128 atoms): from 2.3 min (1 face) to 13 min (12 faces) on 16 vCPUs (AMD EPYC), summing to 18 min.", "r²SCAN single point, 11 runs: from 19 s (28 atoms, 72 k-points) to 2.9 min (84 atoms, 15 k-points, cell with vacuum) on 16 vCPUs (Intel Xeon), summing to 15 min.", "r²SCAN single point (14 atoms, 150 k-points): 39 s on 4 vCPUs (Intel Xeon).", "r²SCAN relaxation in a fixed cell, 6 runs (cell with vacuum): from 2.0 min (84 atoms, 8 k-points, 7 steps) to 4.5 min (84 atoms, 12 k-points, 9 steps) on 16 vCPUs (Intel Xeon), summing to 17 min.", "r²SCAN single point with band energies, 3 runs (84 atoms, cell with vacuum): from 2.6 min (15 k-points, bands at 17 k-points) to 3.4 min (12 k-points, bands at 14 k-points) on 16 vCPUs (Intel Xeon), summing to 9.1 min.", "r²SCAN single point with band energies, 2 runs (14 atoms, bands at 1 k-point): 18 s (75 k-points) and 19 s (80 k-points) on 4 vCPUs (Intel Xeon).", "HSE06 single point with band energies (14 atoms, 75 k-points, bands at 2 k-points): 35 s on 16 vCPUs (Intel Xeon).", "HSE06 single point, 2 runs (56 atoms, 6 k-points, cell with vacuum): 4.5 to 5.6 min each on 16 vCPUs (Intel Xeon).", "Together these used 19 vCPU-hours.", "These runs were for 3 cuts of its faces together."]}}